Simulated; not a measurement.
{"formula": "Pd3Pt3Ga2", "space_group": "Pmmm", "property": "optical response and colour of a metal", "method": {"name": "r²SCAN", "program": "dft", "known_error": "In our tests on 21 metals, its reflectance near 633 nm missed the measured one by 4 percentage points in the median, but by 19 to 28 in copper, TiN and AuAl₂, and in an earlier test by 38 in VN."}, "notes": ["The spectrum is that of independent particles, without local fields or spin–orbit coupling. The free electrons' damping isn't calculated, but taken as 0.1 eV. The transitions between bands are smeared by 0.1 eV, and their lifetimes, which would smooth peaks and dips, are left out.", "A reflectance is a flat surface's at normal incidence, and the colour is that of its mirror reflection in daylight. They and ε are means over polarisations. The film is free-standing and has that mean ε, and the sunlight is AM1.5G. The sphere is far smaller than the wavelength, and a value for a range is a mean over photon energy.", "The lowest plasmon is taken as the first energy at which ε₁ rises through zero with an ε₂ under 2, or under 5 if that zero is sharp. The strongest peak of energy loss can lie far higher. Over 8 eV ε₁ often grazes zero, so the plasmon can be many eV wide, and another zero could have counted. Its energy hasn't been tested against measurement."], "structure": {"cell": {"a": 3.868, "b": 3.901, "c": 7.839}, "sites": [["Pd", "1a", 0, 0, 0], ["Pd", "1c", 0, 0, 0.5], ["Pd", "1f", 0.5, 0.5, 0], ["Pt", "1h", 0.5, 0.5, 0.5], ["Pt", "2s", 0.5, 0, 0.2499], ["Ga", "2r", 0, 0.5, 0.2482]], "relaxed_in": "r²SCAN", "starting_structure": "a calculated one from the Alexandria database"}, "values": {"unscreened_plasma_energy_of_free_electrons_eV": 4.55, "least_unscreened_plasma_energy_over_polarisations_eV": 4.49, "polarisation_of_plasmon_and_onset": "none, as they are those of the mean ε", "lowest_plasmon_eV": 23.2, "interband_onset_eV": null, "reflectance_percent": {"450 nm": 62, "550 nm": 65, "633 nm": 63, "650 nm": 63}, "permittivity_at_633_nm": {"ε1": 1.6, "ε2": 39}, "interband_ε2": {"0.5 eV": 32, "0.75 eV": 31, "1 eV": 29, "1.25 eV": 24, "1.5 eV": 27, "2 eV": 38, "3 eV": 16, "5 eV": 6.1}, "colour_CIELAB": {"L*": 84, "a*": -1, "b*": 2, "C*": 2}, "sunlight_absorbed_by_an_opaque_piece_percent": 39, "daylight_through_a_10_nm_film_percent": 13, "width_of_hyperbolic_range_eV": 0.0, "absorption_of_a_small_sphere_in_water_um2_per_um3": {"400 to 700 nm": 11, "700 to 1350 nm": 4.1}, "mean_interband_ε2_from_800_to_2500_nm": 28}, "ground_state": {"method": "r²SCAN", "program": "dft", "energy_above_hull_meV_per_atom": 41, "magnetic_order": "none"}, "notes_on_the_results": {"notes": ["The free electrons' plasma energy is 4.55 eV (4.6 along a, 4.6 along b and 4.5 along c). The mean ε₁ first rises through zero at 1.06 eV, but with an ε₂ of 30 that is too damped to count as a plasmon. The lowest zero that is sharp, or has little loss, is the plasmon at 23.20 eV.", "Up to 8 eV, the mean ε₂ of the transitions between bands has a local peak of 39 at 1.9 eV. It is already over 1 at 0.3 eV, the lowest energy that is looked at, so no onset is given. A clear window, in which it stays under 1 just above the plasmon, is looked for only where the plasmon lies under 5 eV.", "At 633 nm, by axis, ε is −1.9 + 42i along a, 1.0 + 38i along b and 5.5 + 37i along c. Depending on the polarisation, it reflects 66% along a, 63% along b and 61% along c, a contrast of 5 points.", "The absorption of a small sphere of it in water has no strong, clear peak between 0.5 and 5 eV, but rises to 76 μm² per μm³ by 5 eV. The sphere's plasmon needs ε₁ near −3.5 and a small ε₂.", "From 6.06 eV to 6.62 eV, ε₁ is negative for one polarisation and positive for another, and that is the widest of several such stretches. But to count as hyperbolic it has to be larger in size than ε₂ in both, and no such range is 0.05 eV wide. Within that stretch it comes nearest at 6.36 eV, where ε is 0.39 + 6.3i along a, −0.06 + 6.1i along b and −0.30 + 5.2i along c."]}, "run_times": {"this_property": ["r²SCAN single point with independent-particle optics (8 atoms, 486 k-points, 135 bands, k·p interpolation between the k-points): 2.3 min on 4 vCPUs (AMD EPYC)."]}}